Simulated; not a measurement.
{"formula": "Ba3DyRu2O9", "space_group": "P6_3/mmc", "property": "effective masses", "method": {"name": "r²SCAN without spin–orbit coupling or phonons, as the bare bands' conductivity masses, averaged over each edge's carriers at 300 K", "program": "Our DFT code and BoltzTraP2 26.3.1", "known_error": "We have no test on magnets or on bands as narrow as its electrons' and holes', whose masses depend strongly on the functional, and whose real carriers often hop as small polarons."}, "notes": ["A carrier's mass is the harmonic mean over directions.", "The distance to the next band is the least at one k-point, among the states within 0.1 eV of the edge.", "Real 4f levels, which are left out, can lie within the gap, and then take the place of a band edge.", "The moments are held in their order, which a real crystal may have lost at 300 K. Another order, even of nearly the same energy, can halve or double a heavy mass.", "Values are capped at 50 mₑ. A heavier mass is only rough, and the interpolation's noise can make it far too light.", "The remaining notes are on the crystal's structure and ground state.", "Dy is calculated as trivalent, with its 4f electrons held in the core, so their moment and levels are left out. Its PAW file is pslibrary's, regenerated with an added f projector that was set by agreement with VASP.", "r²SCAN can choose the wrong magnetic order, or give one to a crystal that really has none."], "caution": "Some of these results are doubtful; see the notes after them.", "structure": {"cell": {"a": 5.911, "c": 14.463}, "sites": [["Ba", "2b", 0, 0, 0.25], ["Ba", "4f", "1/3", "2/3", 0.0982], ["Dy", "2a", 0, 0, 0], ["Ru", "4f", "1/3", "2/3", 0.6617], ["O", "6h", 0.5111, 0.0222, 0.25], ["O", "12k", 0.1758, 0.3516, 0.5886]], "relaxed_in": "r²SCAN", "starting_structure": "a measured one from the Crystallography Open Database"}, "values": {"electron_mass_mₑ": 9.4, "electron_masses_by_direction_mₑ": {"in the ab plane": 6.5, "along c": "over 50"}, "electron_density_of_states_mass_mₑ": 14, "effective_density_of_conduction_states_at_300_K_per_cm3": 1.3e+21, "conduction_bottom_at": "A", "distance_to_the_next_conduction_band_of_its_spin_eV": 0.0, "hole_mass_mₑ": 4.6, "hole_masses_by_direction_mₑ": {"in the ab plane": 3.1, "along c": "over 50"}, "hole_density_of_states_mass_mₑ": 6.2, "effective_density_of_valence_states_at_300_K_per_cm3": 3.9e+20, "valence_top_at": "K", "distance_to_the_next_valence_band_of_its_spin_eV": 0.06}, "ground_state": {"method": "r²SCAN", "program": "our DFT code", "energy_above_hull_meV_per_atom": 0, "magnetic_order_without_4f_moments": "antiferromagnetic"}, "notes_on_the_results": {"notes": ["Electrons, whose edge lies at A: 6.50 mₑ in the ab plane and 92 along c, with a harmonic mean of 9.42. Their density-of-states mass, with all bands and valleys, is 14.2 mₑ. Two bands of one spin meet at the edge.", "Holes, whose edge lies at K: 3.13 mₑ in the ab plane and over 76 along c, with a harmonic mean of 4.60. Their density-of-states mass, with all bands and valleys, is 6.18 mₑ. At the edge's own wavevector, the next band of its spin lies 0.18 eV lower. Among the states within 0.1 eV of the edge, that vertical distance falls to about 0.06 eV.", "HSE06 puts the valence top at H, so the holes' masses may differ from these.", "The gap of these bands, 0.70 eV, is well under HSE06's, 1.61, so their edges may be other states than the real ones, or have other shapes.", "The remaining notes are on the crystal's structure and ground state.", "Without a U, the gap in r²SCAN of a compound with moments on an open d shell can be several times too narrow.", "The ground state leaves out spin–orbit coupling, which is strong on Ru, and can change or remove the moments, and with them the order and any gap."]}, "run_times": {"this_property": ["Our DFT code, r²SCAN single point with band energies, 4 runs (30 atoms, 147 k-points, spin-polarised): from 46 s (bands at 16 k-points) to 5.4 min (bands at 320 k-points) on 16 vCPUs (AMD EPYC), summing to 12 min.", "BoltzTraP2, band interpolation and Boltzmann transport (30 atoms, 12 bands, 90 irreducible k-points): 5 s on 4 vCPUs (Intel Xeon).", "Together these used 3.2 vCPU-hours."]}}